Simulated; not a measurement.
{"formula": "CuCd2GaTe4", "space_group": "I-42m", "property": "Seebeck coefficient against doping and temperature", "of": {"carriers": "holes"}, "method": {"name": "Boltzmann equation at a constant relaxation time, on r²SCAN's bands with spin–orbit coupling and without rVV10", "program": "The DFT code and BoltzTraP2 26.3.1", "known_error": "In our tests on 18 doped crystals with gaps under 1 eV in r²SCAN, it missed 76 measured coefficients by 24 μV/K in the median, and nine in ten by under 100."}, "notes": ["BoltzTraP2 interpolated the bands from 135 k-points that symmetry leaves distinct, and misses further points near the edges by about 1 meV.", "Each mass is that of one parabolic band with as many holes and the same conductivity or Seebeck coefficient. Those are of the holes alone, and count the undoped crystal's own among them.", "The values without an axis are for grains of all orientations side by side.", "While one sign of carrier conducts, the coefficient depends on how the relaxation time changes with energy, and not on its length. The second set of values has scattering in proportion to the density of states, which in doped crystals missed measurements by more, nearly always falling short, and sometimes had the wrong sign.", "The highest power factor is sought among the dopings of 10¹⁷ to 10²¹ per cm³ that give the coefficient the carriers' own sign, and leave the Fermi level within 0.5 eV of the gap.", "Doping only moves the Fermi level in the static crystal's bands, which is crude at 10²¹ per cm³. Phonon drag and polarons are left out, and whether the crystal can be so doped or so heated isn't calculated.", "The remaining notes are on the crystal's structure and ground state.", "r²SCAN+rVV10 puts Cu's and Ag's filled d levels too high, so such a compound's gap is typically 0.6 to 1.1 eV too narrow, and can close.", "With spin–orbit coupling a gap in r²SCAN+rVV10 is usually too narrow, so it needn't be nearer the real one than the gap without."], "caution": "Some of these results are doubtful; see the notes after them.", "values": {"net_doping_per_cm3": [1e+18, 1e+19, 1e+20, 1e+21], "seebeck_coefficient_microvolt_per_K": {"300 K": [459, 270, 110, 31], "600 K": [558, 368, 184, 64], "900 K": [140, 417, 239, 95]}, "seebeck_coefficient_with_scattering_by_density_of_states_microvolt_per_K": {"300 K": [349, 180, 66, -1], "600 K": [364, 288, 122, 8], "900 K": [-359, 180, 164, 24]}, "seebeck_coefficient_by_axis_microvolt_per_K": {"a": {"300 K": [457, 268, 110, 30], "600 K": [557, 367, 184, 62], "900 K": [111, 415, 237, 92]}, "c": {"300 K": [465, 273, 109, 32], "600 K": [560, 369, 185, 69], "900 K": [202, 422, 242, 101]}}, "conductivity_over_relaxation_time_1e18_per_ohm_m_s": {"300 K": [0.05, 0.49, 4.6, 33], "600 K": [0.045, 0.45, 4.3, 32], "900 K": [0.083, 0.41, 3.9, 30]}, "conductivity_over_relaxation_time_by_axis_1e18_per_ohm_m_s": {"a": {"300 K": [0.05, 0.49, 4.6, 33], "600 K": [0.045, 0.44, 4.2, 31], "900 K": [0.084, 0.41, 3.9, 29]}, "c": {"300 K": [0.05, 0.5, 4.8, 35], "600 K": [0.047, 0.46, 4.4, 34], "900 K": [0.08, 0.43, 4.1, 33]}}, "undoped_seebeck_coefficient_microvolt_per_K": {"600 K": -370, "900 K": -243}, "undoped_seebeck_coefficient_with_scattering_by_density_of_states_microvolt_per_K": {"600 K": -505, "900 K": -334}, "undoped_seebeck_coefficient_by_axis_microvolt_per_K": {"a": {"600 K": -384, "900 K": -265}, "c": {"600 K": -337, "900 K": -190}}, "undoped_conductivity_over_relaxation_time_1e18_per_ohm_m_s": {"600 K": 0.0077, "900 K": 0.1}, "undoped_conductivity_over_relaxation_time_by_axis_1e18_per_ohm_m_s": {"a": {"600 K": 0.0081, "900 K": 0.11}, "c": {"600 K": 0.0071, "900 K": 0.089}}, "undoped_carriers_of_each_sign_per_cm3": {"600 K": 2.7e+16, "900 K": 5e+17}, "fermi_level_below_the_valence_band_top_eV": {"300 K": [-0.06, 0.0, 0.1, 0.36], "600 K": [-0.19, -0.07, 0.07, 0.34], "900 K": [-0.34, -0.17, 0.02, 0.32]}, "conductivity_mass_in_electron_masses": {"300 K": [0.56, 0.57, 0.61, 0.84], "600 K": [0.62, 0.63, 0.65, 0.87], "900 K": [0.69, 0.69, 0.72, 0.93]}, "seebeck_mass_in_electron_masses": {"300 K": [0.77, 0.8, 0.87, 1.0], "600 K": [0.87, 0.87, 0.9, 1.1], "900 K": [0.93, 0.93, 0.96, 1.1]}, "highest_power_factor_over_relaxation_time_1e10_W_per_m_K2_s": {"300 K": 5.6, "600 K": 16, "900 K": 29}, "doping_at_that_power_factor_per_cm3": {"300 K": 8e+19, "600 K": 2e+20, "900 K": 5e+20}, "seebeck_coefficient_at_that_power_factor_microvolt_per_K": {"300 K": 125, "600 K": 129, "900 K": 131}, "gap_of_these_bands_eV": 0.61}, "structure": {"cell": {"a": 6.217, "c": 12.656}, "sites": [["Cu", "2a", 0, 0, 0], ["Cd", "4d", 0, 0.5, 0.25], ["Ga", "2b", 0, 0, 0.5], ["Te", "8i", 0.246, 0.246, 0.1125]], "relaxed_in": "r²SCAN+rVV10", "starting_structure": "a calculated one from the Materials Project"}, "ground_state": {"method": "r²SCAN+rVV10", "program": "dft", "energy_above_hull_meV_per_atom": 24, "magnetic_order": "none"}, "notes_on_the_results": {"notes": ["The undoped crystal's own electrons and holes change the coefficient by 10 μV/K or more up to 10¹⁹ per cm³ at 900 K, and the second set's often at heavier doping and lower temperature too. Those values hang on the gap, and on giving electrons and holes the same relaxation time. r²SCAN usually makes a gap too narrow. HSE06 gives these bands a gap of 1.09 eV.", "The bands have a gap of 0.61 eV, against a gap of 0.82 eV without spin–orbit coupling.", "Within 0.3 eV of their top, the valence bands have maxima at Γ (one valley) and at Γ (one valley, 0.03 eV lower).", "The undoped values hang on the gap, and the coefficient above all on the assumption that electrons and holes have the same relaxation time. At 600 K they hold only for a perfect crystal, since a real one's defects can outnumber so few carriers. At 300 K the gap is too wide for the sums to give them."]}, "run_times": {"this_property": ["r²SCAN single point, 2 runs (8 atoms): 5 s (36 k-points) and 14 s (147 k-points) on 4 vCPUs (AMD EPYC).", "r²SCAN single point with band energies, 2 runs (8 atoms, 5×5×5 k-mesh): 16 s (bands at 3 k-points) and 32 s (bands at 61 k-points) on 4 vCPUs (AMD EPYC).", "r²SCAN+SOC single point with band energies, 4 runs (8 atoms, 75 k-points): from 15 s (bands at 17 k-points) to 47 s (bands at 74 k-points) on 16 vCPUs, summing to 1.9 min.", "BoltzTraP2, band interpolation and Boltzmann transport (8 atoms, 12 bands, 135 irreducible k-points): 10 s on 4 vCPUs (AMD EPYC).", "BoltzTraP2, band interpolation and search for valleys (8 atoms, 12 bands, 135 irreducible k-points): 7 s on 4 vCPUs (AMD EPYC).", "Together these used 36 vCPU-minutes."]}}